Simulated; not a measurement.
{"formula": "Hf2CoPd", "space_group": "C2/m", "property": "electric field gradients and quadrupole couplings", "method": {"name": "r²SCAN", "program": "our DFT code", "known_error": "In our tests on 74 crystals, none a known magnet or with a U, 83 quadrupole couplings lay typically 10% from the measured ones, but small ones can be far off, and in four salts with nearly degenerate d orbitals Fe's Mössbauer splittings were mostly 1.6 to 3 times too large."}, "notes": ["The gradients are for atoms at rest. Vzz is the tensor's principal value of largest size. A coupling is the size of eQVzz/h, for the isotope's tabulated quadrupole moment Q (Stone, IAEA, INDC(NDS)-0833, 2021). A site's number counts its element's sites in the structure's order.", "Spin–orbit coupling is left out, which can move the gradients at and beside Hf. In our tests it moved some heavy elements' by next to nothing, and Bi's in Bi₂Se₃ by over half.", "The gradient at Pd is what is left of large parts that cancel. In our repeats of gradients over 0.3 × 10²¹ V/m² that passed our other checks, our DFT code's and VASP's sizes differed by over a quarter at 3 of 36 sites of Pd and 12 of 55 of Pt.", "The gradients are those of the magnetic state, whose order, uneven filling of the orbitals or slight distortion can give a site a gradient or an asymmetry that the structure's symmetry forbids. Where it makes a site's atoms differ, the largest is given. An NQR line leaves out the hyperfine field of that order, which would split it.", "The remaining notes are on the crystal's structure and ground state.", "r²SCAN puts the magnetic metals Cr, Fe and Co too low in energy beside many of their compounds, so one that has been made can seem unstable, most of all where that element is among its competing phases.", "r²SCAN can give a metal moments that are too large, or that the real one lacks, and can choose the wrong order."], "caution": "Some of these results are doubtful; see the notes after them.", "values": {"sites": {"Hf1": {"Vzz_1e21_V_per_m2": 4.75, "asymmetry": 0.55, "isotope": "177Hf", "quadrupole_coupling_size_MHz": 387, "highest_NQR_line_MHz": 80.3}, "Hf2": {"Vzz_1e21_V_per_m2": 6.0, "asymmetry": 0.6, "isotope": "177Hf", "quadrupole_coupling_size_MHz": 489, "highest_NQR_line_MHz": 101}, "Co": {"Vzz_1e21_V_per_m2": 6.91, "asymmetry": 0.61, "Vzz_axis": "along b", "isotope": "59Co", "quadrupole_coupling_size_MHz": 70.2, "highest_NQR_line_MHz": 14.4}, "Pd": {"Vzz_1e21_V_per_m2": -7.82, "asymmetry": 0.25, "isotope": "105Pd", "quadrupole_coupling_size_MHz": 125, "highest_NQR_line_MHz": 37.0}}}, "structure": {"cell": {"a": 13.02, "b": 3.167, "c": 8.647, "beta": 130.12}, "sites": [["Hf", "4i", 0.1332, 0, 0.2408], ["Hf", "4i", 0.1485, 0, 0.7891], ["Co", "4i", 0.4124, 0, 0.0367], ["Pd", "4i", 0.4097, 0, 0.5387]], "relaxed_in": "r²SCAN", "starting_structure": "a calculated one from the Open Quantum Materials Database"}, "ground_state": {"method": "r²SCAN", "program": "our DFT code", "energy_above_hull_meV_per_atom": 18, "magnetic_order": "antiferromagnetic"}, "notes_on_the_results": {"notes": ["By Löwdin's projections, Co's d orbitals hold 7.86 electrons, and dxy + dx²−y² − (dxz + dyz)/2 − dz² is +0.07, with z along the axis of Vzz. These counts move charge from anions to cations, so they compare only between sites with like neighbours, and to about 0.03 electron. A positive imbalance makes Vzz more positive, but uneven p orbitals, which aren't counted, often outweigh it.", "At Hf1, Hf2 and Pd, a coarser mesh of k-points may change the gradient by up to a quarter, or by 0.04 × 10²¹ V/m² where it is small."]}, "run_times": {"this_property": ["Our DFT code, r²SCAN single point with electric field gradients, 6 runs (8 atoms, spin-polarised): from 3.6 min (1,440 k-points) to 22 min (3,000 k-points) on 16 vCPUs, summing to 73 min.", "Our DFT code, r²SCAN single point, 2 runs (8 atoms, 648 k-points, spin-polarised): 2.6 to 5.8 min each on 16 vCPUs (AMD EPYC).", "Together these used 22 vCPU-hours."]}}